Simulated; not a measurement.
{"formula": "ScMnAl5", "space_group": "P4/mmm", "property": "optical response and colour of a metal", "method": {"name": "r²SCAN", "program": "dft", "known_error": "In our tests on 21 metals, its reflectance near 633 nm missed the measured one by 4 percentage points in the median, but by 19 to 28 in copper, TiN and AuAl₂, and in an earlier test by 38 in VN."}, "notes": ["The spectrum is that of independent particles, without local fields or spin–orbit coupling. The free electrons' damping isn't calculated, but taken as 0.1 eV. The transitions between bands are smeared by 0.1 eV, and their lifetimes, which would smooth peaks and dips, are left out.", "A reflectance is a flat surface's at normal incidence, and the colour is that of its mirror reflection in daylight. They and ε are means over polarisations. The film is free-standing and has that mean ε, and the sunlight is AM1.5G. The sphere is far smaller than the wavelength, and a value for a range is a mean over photon energy. The dip is the lowest clear local minimum from 390 to 750 nm, and its place is only rough.", "These are the figures of the magnetic order that is given, and can change much with that order. The plasma energy and colour can be far off if the moments are false.", "The lowest plasmon is taken as the first energy at which ε₁ rises through zero with an ε₂ under 2, or under 5 if that zero is sharp. The strongest peak of energy loss can lie far higher. Over 8 eV ε₁ often grazes zero, so the plasmon can be many eV wide, and another zero could have counted. Its energy hasn't been tested against measurement.", "The remaining notes are on the crystal's structure and ground state.", "r²SCAN can give a metal moments that are too large, or that the real one lacks, and can choose the wrong order."], "caution": "The crystal's structure or ground state is in some doubt; see the notes after the results.", "values": {"unscreened_plasma_energy_of_free_electrons_eV": 3.5, "least_unscreened_plasma_energy_over_polarisations_eV": 3.35, "polarisation_of_plasmon_and_onset": "along c", "lowest_plasmon_eV": 16.01, "interband_onset_eV": null, "reflectance_percent": {"450 nm": 56, "550 nm": 52, "633 nm": 55, "650 nm": 56}, "permittivity_at_633_nm": {"ε1": -1.1, "ε2": 20}, "dip_in_reflectance": {"wavelength_nm": 560, "reflectance_percent": 52}, "interband_ε2": {"0.5 eV": 45, "0.75 eV": 55, "1 eV": 42, "1.25 eV": 33, "1.5 eV": 28, "2 eV": 20, "3 eV": 15, "5 eV": 10}, "plasmonic_quality_−ε1/ε2_at_633_nm": 0.06, "colour_CIELAB": {"L*": 78, "a*": 2, "b*": -2, "C*": 3}, "sunlight_absorbed_by_an_opaque_piece_percent": 41, "daylight_through_a_10_nm_film_percent": 22, "width_of_hyperbolic_range_eV": 0.0, "absorption_of_a_small_sphere_in_water_um2_per_um3": {"400 to 700 nm": 14, "700 to 1350 nm": 4.6}, "mean_interband_ε2_from_800_to_2500_nm": 41}, "structure": {"cell": {"a": 4.209, "c": 6.683}, "sites": [["Sc", "1a", 0, 0, 0], ["Mn", "1b", 0, 0, 0.5], ["Al", "1c", 0.5, 0.5, 0], ["Al", "4i", 0, 0.5, 0.2989]], "relaxed_in": "r²SCAN", "starting_structure": "a calculated one from the Alexandria database"}, "ground_state": {"method": "r²SCAN", "program": "dft", "energy_above_hull_meV_per_atom": 64, "magnetic_order": "antiferromagnetic"}, "notes_on_the_results": {"notes": ["The free electrons' plasma energy is 3.50 eV (3.3 across c and 3.8 along c). The plasmon is given for light polarised along c, where the crystal conducts best. That polarisation's ε₁ first rises through zero at 0.46 eV, but with an ε₂ of 52 that is too damped to count as a plasmon. The lowest zero that is sharp, or has little loss, is the plasmon at 16.01 eV.", "Up to 8 eV, the mean ε₂ of the transitions between bands has a local peak of 55 at 0.7 eV. For light polarised along c, the ε₂ of the transitions between bands is already over 1 at 0.3 eV, the lowest energy that is looked at, so no onset is given. A clear window, in which it stays under 1 just above the plasmon, is looked for only where the plasmon lies under 5 eV.", "At 633 nm, by axis, ε is −2.5 + 20i across c and 1.6 + 21i along c. Depending on the polarisation, it reflects 56% across c and 53% along c, a contrast of 2 points by the unrounded values.", "The absorption of a small sphere of it in water has no strong, clear peak between 0.5 and 5 eV, but rises to 52 μm² per μm³ by 5 eV. The sphere's plasmon needs ε₁ near −3.5 and a small ε₂.", "From 0.86 eV to 1.62 eV, ε₁ is negative for one polarisation and positive for another, and that is the widest of several such stretches. But to count as hyperbolic it has to be larger in size than ε₂ in both, and no such range is 0.05 eV wide. Within that stretch it comes nearest at 1.24 eV, where ε is 8.6 + 32i across c and −19 + 37i along c.", "The remaining notes are on the crystal's structure and ground state.", "Against the structure on which the magnetic orders were first compared, the lowest one's relaxation strains the crystal by up to 1.1%."]}, "run_times": {"this_property": ["r²SCAN single point with independent-particle optics (14 atoms, 360 k-points, 180-point k-mesh for the optics, 133 bands, k·p interpolation between the k-points, spin-polarised): 35 s on 16 vCPUs (AMD EPYC)."]}}